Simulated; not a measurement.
{"formula": "LaPtSn3", "space_group": "P2_1/m", "property": "plasma frequency and Fermi velocity", "method": {"name": "r²SCAN", "program": "The DFT code and BoltzTraP2 26.3.1", "known_error": "In our tests on 28 metals, its plasma frequencies missed the measured ones by 13% in the median and were mostly too high, most of all in the magnets Fe and FeSn, at 1.7 and 2.6 times the measured."}, "notes": ["BoltzTraP2 interpolated the bands from 1624 irreducible k-points. The sums over the Fermi surface are at 300 K, without spin–orbit coupling. The plasma frequency is Drude's, unscreened. All electrons are taken to have one mean free path λ, which isn't calculated. Correlations that make electrons heavier are left out.", "The remaining notes are on the crystal's structure and ground state.", "r²SCAN puts grey tin, the reference for Sn, about 0.1 eV per atom too far below white tin, the metal (against the real difference in Mehl et al., arXiv:2010.07168). So a metal's formation energy can be about 0.1 eV too high for each Sn atom, as our fit to measured intermetallics also finds, with a wide scatter. That changes its energy above the hull only where elemental Sn is a competing phase."], "caution": "The crystal's structure or ground state is in some doubt; see the notes after the results.", "values": {"plasma_frequency_eV": 3.69, "rms_fermi_velocity_1e5_m_per_s": 6.26, "resistivity_times_mean_free_path_1e-16_ohm_m2": 24.6, "lowest_plasma_frequency_eV": 2.5, "highest_plasma_frequency_eV": 4.44, "resistivity_times_mean_free_path_along_best_axis_1e-16_ohm_m2": 17.3, "resistivity_times_mean_free_path_along_worst_axis_1e-16_ohm_m2": 46.4}, "structure": {"cell": {"a": 6.03, "b": 6.809, "c": 6.242, "beta": 92.42}, "sites": [["La", "2e", 0.1333, 0.25, 0.3311], ["Pt", "2e", 0.6519, 0.25, 0.5286], ["Sn", "2e", 0.9526, 0.25, 0.8446], ["Sn", "4f", 0.3811, 0.0204, 0.7834]], "relaxed_in": "r²SCAN", "starting_structure": "a calculated one from the Alexandria database"}, "ground_state": {"method": "r²SCAN", "program": "dft", "energy_above_hull_meV_per_atom": 63, "magnetic_order": "none"}, "notes_on_the_results": {"notes": ["The plasma frequency is 4.44 eV along b, 3.86 at 6° from a and 2.50 at 6° from the normal to the ab plane, with a root mean square of 3.69. On their own k-mesh, these sums have 0.34 states per eV and atom at the Fermi level.", "The resistivity times λ is 17.3 × 10⁻¹⁶ Ω m² along b, 23.5 at 7° from a and 46.4 at 7° from the normal to the ab plane, with a harmonic mean of 24.6.", "The remaining notes are on the crystal's structure and ground state.", "Another structure of this formula, one from Alexandria in space group Cmmm, lies 52 meV per atom below the crystal."]}, "run_times": {"this_property": ["r²SCAN single point with band energies, 7 runs (10 atoms, 200 k-points): from 17 s (bands at 246 k-points) to 74 s (bands at 1,624 k-points) on 16 vCPUs (Intel Xeon), summing to 3.8 min.", "BoltzTraP2, band interpolation and Boltzmann transport, 4 runs (10 atoms): from 5 s (5 bands, 93 irreducible k-points) to 14 s (6 bands, 1,624 irreducible k-points) on 4 vCPUs (AMD EPYC), summing to 33 s.", "Together these used 63 vCPU-minutes."]}}